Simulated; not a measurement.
{"formula": "Fe3Ni2Pd", "space_group": "Cmmm", "property": "relaxed structure and formation energy", "method": {"name": "r²SCAN", "program": "dft", "known_error": "On magnetic metals in our tests, it missed measured formation enthalpies by 0.08 eV per atom and volumes by 2% on average. Its competing phases and elements may have used any of our builds. Put on one zero, their energies agreed within 0.13 meV per atom in nine of ten, but about one magnetic run in fifty ended in another state."}, "notes": ["A learned potential took the relaxation's first steps, and DFT finished it. No distortion of lower symmetry was looked for, except any that an order of spins or orbitals brings, so the crystal may be unstable against one.", "The hull is built from a list of measured and predicted phases of these elements, in the same method. Most of those were relaxed by a learned potential and then loosely by DFT, which in a few left the potential's cell as it was.", "In our tests the cohesive energies of 22 transition metals missed by 0.4 eV per atom on average, and a compound carries its elements' errors in proportion.", "The states at the Fermi level are averaged over about 0.1 eV.", "A label such as Fe1 counts that element's sites, in the structure's order.", "The formation energy is relative to ferromagnetic bcc Fe, ferromagnetic fcc Ni and fcc Pd (ferromagnetic in r²SCAN, unlike the real metal; the moments lower that metal by about 10 meV per Pd atom).", "Our list of phases has no other structure of this formula, so none was compared.", "r²SCAN puts the magnetic metals Cr, Fe and Co too low in energy beside many of their compounds, so one that has been made can seem unstable, most of all where that element is among its competing phases. In our tests, the formation energies of CoSb, Co₂P, Zr₂Co, HfCo₂, FeGe, FeSi and Cr₃Si lay about 0.1 to 0.2 eV per atom above measured ones, but those of Pt's alloys with Cr or Fe (CrPt₃, FePt, FePt₃ and Fe₃Pt) lay about as far below.", "r²SCAN can give a metal moments that are too large, or that the real one lacks, and can choose the wrong order."], "structure": {"cell": {"a": 3.652, "b": 10.821, "c": 3.652}, "sites": [["Fe", "2a", 0, 0, 0], ["Fe", "4i", 0, 0.3276, 0], ["Ni", "4j", 0, 0.1703, 0.5], ["Pd", "2c", 0.5, 0, 0.5]], "relaxed_in": "r²SCAN", "before_relaxation": {"source": "a calculated one from the Alexandria database", "space_group": "Cmmm", "cell": {"a": 3.648, "b": 10.858, "c": 3.691}, "sites": [["Fe", "2a", 0, 0, 0], ["Fe", "4i", 0, 0.3277, 0], ["Ni", "4j", 0, 0.1708, 0.5], ["Pd", "2c", 0.5, 0, 0.5]]}}, "values": {"formation_energy_eV_per_atom": -0.088, "energy_above_hull_meV_per_atom": 25, "cohesive_energy_eV_per_atom": 4.65, "band_gap_eV": 0.0, "states_at_fermi_level_per_eV_per_atom": 0.55, "unenhanced_sommerfeld_coefficient_mJ_per_K2_per_mol_of_atoms": 1.31, "density_g_per_cm3": 9.01, "volume_Å3_per_atom": 12.03, "magnetic_order": "ferromagnetic", "kind_of_order_is_decided_in_this_method": true, "net_moment_μB_per_formula_unit": 10.52, "dimensions_of_bonding": 3, "is_polar": false, "nearest_neighbours_Å": {"Fe–Fe": 2.48, "Fe–Ni": 2.5, "Fe–Pd": 2.58}, "neighbours": {"Fe1": "4 Pd at 2.58 Å, 4 Ni at 2.59 Å and 4 Fe at 2.61 Å [cuboctahedron]", "Fe2": "4 Fe (2 at 2.48 and 2 at 2.61 Å), 6 Ni (2 at 2.50 and 4 at 2.58 Å) and 2 Pd at 2.61 Å [cuboctahedron]", "Ni": "8 Fe (2 at 2.50, 4 at 2.58 and 2 at 2.59 Å), 2 Ni at 2.51 Å and 2 Pd at 2.59 Å [cuboctahedron]", "Pd": "8 Fe (4 at 2.58 and 4 at 2.61 Å) and 4 Ni at 2.59 Å [cuboctahedron]"}, "shortest_distances_of_other_pairs_Å": {"Pd–Pd": 3.65}, "lowest_mixture_of_other_formulas": [{"formula": "FeNi", "space_group": "P4/mmm", "share_of_atoms": 0.643, "formation_energy_eV_per_atom": -0.105, "structure_is_from": "the Materials Project"}, {"formula": "FePd2", "space_group": "I4/mmm", "share_of_atoms": 0.25, "formation_energy_eV_per_atom": -0.161, "structure_is_from": "Alexandria"}, {"formula": "Fe8Ni", "space_group": "I4/mmm", "share_of_atoms": 0.107, "formation_energy_eV_per_atom": -0.044, "structure_is_from": "Alexandria"}], "energy_above_that_mixture_meV_per_atom": 25}, "run_times": {"relaxation_and_ground_state": ["The learned potential PET-OMat, first guess at the structure, which DFT may not use (6 atoms): 10 s on 4 vCPUs (AMD EPYC).", "r²SCAN single point, 8 runs (6 atoms): from 10 s (160 k-points, spin-polarised) to 37 s (1,200 k-points, spin-polarised) on 4 vCPUs (AMD EPYC), summing to 2.5 min.", "r²SCAN single point, 11 runs (spin-polarised): from 9 s (12 atoms, 324 k-points, light settings) to 36 s (24 atoms, 168 k-points, light settings) on 16 vCPUs, summing to 3.0 min.", "r²SCAN relaxation, 4 runs (spin-polarised): from 12 s (6 atoms, 540 k-points, 5 steps) to 72 s (12 atoms, 300 k-points, 10 steps) on 16 vCPUs (AMD EPYC), summing to 2.3 min.", "r²SCAN single point (12 atoms, 324 k-points, spin-polarised, light settings): 58 s on 16 vCPUs (AMD EPYC).", "r²SCAN relaxation, with its SCF unconverged (12 atoms, 270 k-points, spin-polarised): 1.7 min on 16 vCPUs (AMD EPYC).", "r²SCAN relaxation, 2 runs (12 atoms, 270 k-points, spin-polarised): 1.9 min (4 steps) and 24 min (11 steps) on 16 vCPUs (AMD EPYC).", "r²SCAN single point with band energies (6 atoms, 1,200 k-points, bands at 485 k-points, spin-polarised): 23 s on 16 vCPUs (AMD EPYC).", "Together these used 9.4 vCPU-hours."]}}